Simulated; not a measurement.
{"formula": "La2Ti4O11", "space_group": "C2/c", "property": "Seebeck coefficient against doping and temperature", "of": {"carriers": "electrons"}, "method": {"name": "Boltzmann equation at a constant relaxation time, on r²SCAN's bands with spin–orbit coupling", "program": "The DFT code and BoltzTraP2 26.3.1", "known_error": "In our only tests with gaps over 1 eV in r²SCAN, on three oxides and TiCoSb, whose gaps reach 2.2 eV, it fell short of all 14 measured coefficients, typically by a third. Our checks add no k-points between the lines that a note describes, so a value can occasionally be off by several times what they show, above all where many bands cross near an edge, as in a supercell."}, "notes": ["Each mass is that of one parabolic band with as many electrons and the same conductivity or Seebeck coefficient.", "While one sign of carrier conducts, the coefficient depends on how the relaxation time changes with energy, and not on its length. The second set of values has scattering in proportion to the density of states, which in doped crystals missed measurements by more, nearly always falling short, and sometimes had the wrong sign.", "Doping only moves the Fermi level in the static crystal's bands, which is crude at 10²¹ per cm³. Phonon drag and polarons are left out, and whether the crystal can be so doped or so heated isn't calculated.", "The remaining notes are on the crystal's structure and ground state.", "In a wide-gap oxide of Ti, V, Nb, Ta, Mo or W, the gap in r²SCAN is typically 0 to 15% below the measured edge of absorption, by our tests."], "caution": "Some of these results are doubtful; see the notes after them.", "values": {"net_doping_per_cm3": [1e+18, 1e+19, 1e+20, 1e+21], "seebeck_coefficient_microvolt_per_K": {"300 K": [-760, -562, -364, -166], "600 K": [-794, -595, -396, -194], "900 K": [-818, -619, -421, -220]}, "seebeck_coefficient_with_scattering_by_density_of_states_microvolt_per_K": {"300 K": [-732, -534, -338, -161], "600 K": [-790, -592, -393, -194], "900 K": [-812, -614, -415, -214]}, "seebeck_coefficient_by_axis_microvolt_per_K": {"best conducting": {"300 K": [-772, -574, -375, -172], "600 K": [-794, -596, -397, null], "900 K": [null, null, null, null]}, "second": {"300 K": [-743, -544, -347, -159], "600 K": [-807, -608, -410, -213], "900 K": [-842, -644, -445, -247]}, "third": {"300 K": [-683, -485, -286, -80], "600 K": [-736, -538, -339, -138], "900 K": [-790, -591, -393, -199]}}, "conductivity_over_relaxation_time_1e18_per_ohm_m_s": {"300 K": [0.0032, 0.032, 0.32, 3.0], "600 K": [0.0023, 0.023, 0.23, 2.1], "900 K": [0.0017, 0.017, 0.17, 1.6]}, "conductivity_over_relaxation_time_by_axis_1e18_per_ohm_m_s": {"best conducting": {"300 K": [0.0073, 0.073, 0.73, 7.1], "600 K": [0.0055, 0.055, 0.55, null], "900 K": [null, null, null, null]}, "second": {"300 K": [0.0016, 0.016, 0.16, 1.4], "600 K": [0.0012, 0.012, 0.12, 1.1], "900 K": [0.00093, 0.0093, 0.092, 0.88]}, "third": {"300 K": [0.00076, 0.0076, 0.073, 0.48], "600 K": [0.00031, 0.0031, 0.03, 0.24], "900 K": [0.00019, 0.0019, 0.018, 0.16]}}, "fermi_level_above_the_conduction_band_bottom_eV": {"300 K": [-0.17, -0.11, -0.05, 0.02], "600 K": [-0.39, -0.27, -0.15, -0.02], "900 K": [-0.63, -0.45, -0.27, -0.08]}, "conductivity_mass_in_electron_masses": {"300 K": [8.7, 8.7, 8.8, 9.4], "600 K": [12, 12, 12, 13], "900 K": [17, 17, 17, 18]}, "seebeck_mass_in_electron_masses": {"300 K": [7.9, 7.9, 7.8, 7.1], "600 K": [5.1, 5.1, 5.1, 4.5], "900 K": [4.1, 4.1, 4.1, 3.8]}, "highest_power_factor_over_relaxation_time_1e10_W_per_m_K2_s": {"300 K": 8.3, "600 K": 8.0, "900 K": 7.6}, "doping_at_that_power_factor_per_cm3": {"300 K": 8e+20, "600 K": 1e+21, "900 K": 1e+21}, "seebeck_coefficient_at_that_power_factor_microvolt_per_K": {"300 K": -182, "600 K": -197, "900 K": -220}, "gap_of_these_bands_eV": 3.64}, "structure": {"cell": {"a": 13.886, "b": 5.088, "c": 12.91, "beta": 109.36}, "sites": [["La", "8f", 0.1979, 0.0058, 0.0965], ["Ti", "8f", 0.0299, 0.4535, 0.9029], ["Ti", "8f", 0.1071, 0.0488, 0.3114], ["O", "4e", 0, 0.3391, 0.25], ["O", "8f", 0.0428, 0.1478, 0.6696], ["O", "8f", 0.0673, 0.3546, 0.0556], ["O", "8f", 0.1352, 0.2721, 0.438], ["O", "8f", 0.155, 0.2368, 0.9042], ["O", "8f", 0.2161, 0.1476, 0.2808]], "relaxed_in": "r²SCAN", "starting_structure": "a guess, made by putting other elements into another crystal's structure, and relaxing or resizing it with learned potentials"}, "ground_state": {"method": "r²SCAN", "program": "dft", "energy_above_hull_meV_per_atom": 0, "magnetic_order": "none"}, "notes_on_the_results": {"notes": ["The electrons are so heavy that they may hop rather than move in bands, which the calculation assumes.", "The bands have a gap of 3.64 eV, against a gap of 3.64 eV without spin–orbit coupling. r²SCAN puts empty f bands too low and filled ones too high, so these results would be unreliable if the narrow f bands of La lay near a band edge, which this calculation doesn't tell.", "The sums count the calculated bands' states within 1.2 eV of the band edges, with BoltzTraP2's limit on the Fermi function's argument (fd._FD_XMAX) set to 60. For the second set, our script finds the mean squared velocity at each energy in bins of 0.005 meV, on up to eight randomly shifted k-meshes.", "BoltzTraP2 interpolated the bands from 327 k-points that symmetry leaves distinct, and misses further points near the edges by about 1 meV. The crystal's lattice planes lie up to 12.2 Å apart, so each k-point near a band edge was put on a line of 12 across the zone, at right angles to those planes. As a check, the sums were repeated with lines of half as many, and with a Fourier series that is smoother from one line to the next, each time with other random shifts. That changes the given tables of Seebeck coefficients and conductivities by 5% or less, with a coefficient's size taken as at least 86 μV/K and at most 500. Any that it changes by over 5%, or doesn't give, is null, as is an axis's coefficient wherever its conductivity is. So is any mass or power factor that rests on one, or itself changes by over 10%, or whose best doping isn't settled.", "The values without an axis are for grains of all orientations side by side. In so low a symmetry the axes are the conductivity's principal ones, which are found anew at each doping and temperature. It can conduct under 5% as well along the third as it does at best, so the coefficient there is of little use.", "The highest power factor is sought among the dopings of 10¹⁷ to 10²¹ per cm³ that give the coefficient the carriers' own sign, and leave the Fermi level within 0.5 eV of the gap. At 900 K it is still rising at one of those limits."]}, "run_times": {"this_property": ["r²SCAN+SOC single point with band energies, 2 runs (34 atoms, 30 k-points): 66 s (bands at 36 k-points) and 1.9 min (bands at 80 k-points) on 16 vCPUs (AMD EPYC).", "r²SCAN+SOC single point with band energies, 2 runs (34 atoms, 30 k-points): 2.7 min (bands at 125 k-points) and 4.6 min (bands at 124 k-points) on 16 vCPUs (Intel Xeon).", "BoltzTraP2, band interpolation and Boltzmann transport, 3 runs (34 atoms, 40 bands): from 65 s to 72 s (both of those: 327 irreducible k-points) on 4 vCPUs (AMD EPYC), summing to 3.4 min.", "Together these used 3.0 vCPU-hours."]}}